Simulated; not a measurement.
{"formula": "ZnInGaO4", "crystal": "ordered InGaZnO4", "space_group": "R3m", "property": "how much a point defect lowers the lattice thermal conductivity", "of": {"defect": "Na on In's site", "site": "3a (0, 0, 0.2153)", "charge": -2, "unpaired_electrons": 0, "guest's_distance_from_that_site_in_r²SCAN_Å": 0.01, "masses_amu": {"Na": 23.0, "In": 114.8}, "1e20_per_cm3_as_percent_of_the_atoms": 0.12}, "series": ["Defects on In's site in ordered InGaZnO4, at a charge of −2, as scatterers of heat", "Na on In's site in ordered InGaZnO4, at each charge, as a scatterer of heat", "Na on In's site in different crystals, at a charge of −2, as a scatterer of heat"], "method": {"programs": "VASP 6.6.1 for the forces, phono3py 4.13 for three-phonon scattering and the Boltzmann equation, FourPhonon 1.3 for four-phonon scattering, and our own scripts for the sum over the three lowest branches, isotope scattering (by Tamura's formula), relaxations, force constants and T-matrix", "steps": ["The defect's spin and starting structure were taken from a separate search of ours in VASP, among several structures. By that search's energies in r²SCAN, set against HSE06's band edges, this is its stable charge for Fermi levels from 1.09 to 3.03 eV above the valence-band top, in a gap of 3.03 eV.", "It was relaxed in r²SCAN in supercells of 63 and 175 sites, and from r²SCAN's structure in HSE06 and in PBEsol in 63, each at that method's own lattice constants, in a uniform background charge. Its distances and stretching constants are given for the large supercell in r²SCAN, and for the small one in the other two.", "In each of those, force constants were calculated for the guest and its first neighbours, and for any far-moved or spin-bearing atoms and their neighbours, by moves of ±0.02 Å, with symmetry used for equivalent atoms. In r²SCAN's small supercell that was done for the nearest 14 atoms, out to about the second neighbours, and every method takes the outer ones' part from there. HSE06 and PBEsol take the change from the small supercell to the large one from r²SCAN. Further out, to about 9 Å, the change in the force constants comes from the defect's strain and the pure crystal's third-order constants.", "Each phonon's rate of scattering is the T-matrix's, which holds to all orders for one defect in an endless crystal (after Mingo and others, 2010). It's averaged over the defect's orientations, multiplied by the concentration, and added to the phonon's other rates. A rate that is given for a frequency is a weighted mean over the phonons within about 12% of it, each scaled to it as the fourth power (or within about 20% and as the square, for the pure crystal's). So near a sharp resonance it can be far from the rate at that very frequency. Mass and bonds interfere, so their separate parts don't add up to the whole. A resonance here is a frequency at which one scattering channel's phase shift rises through an odd multiple of π/2, where that channel scatters as strongly as it can. It may be sharp or very broad, and is counted only if the shift goes on by at least 0.1π before it falls back. The shifts are found with the crystal's spectrum smoothed over about 0.2% of its highest frequency, so a resonance that needs a sharper feature of that spectrum, such as a flat band's edge, isn't counted. In 200 tests on coarser grids of frequencies and wavevectors, 96% gave the same result within 3%. In the others the lowest resonance moved by up to 60%, or was found on only one grid.", "The pure crystal was relaxed in each method, at 0 K and with no thermal expansion. HSE06's was relaxed in r²SCAN with the hybrid's change in the forces and stress added, as found in a supercell of 63 atoms.", "Its harmonic force constants come from moving each atom by ±0.02 Å, in r²SCAN in a supercell of 224 atoms. HSE06's and PBEsol's are those, plus the method's own difference from r²SCAN in 63 atoms. Each supercell has one k-point, away from Γ, and a cutoff of 420 eV. The dipoles' long-range part has VASP's Born charges in PBEsol, and the electronic permittivity in r²SCAN from our DFT code. It's multiplied by 1.07 in HSE06 and 0.89 in PBEsol, as fitted to their distant force constants.", "Its third- and fourth-order constants were fitted to the forces in small, randomly shaken supercells, in r²SCAN and in PBEsol. HSE06 has no fit of its own. It takes r²SCAN's, with the third order multiplied by 0.97, the ratio of the two methods' cubic forces in one shaken supercell.", "The conductivity is the lattice's alone, with three-phonon, four-phonon and natural isotope scattering, and is a mean over directions unless one is named. Relaxation times were summed over a mesh of 4,761 wavevectors, except in the three lowest branches, which our own script summed over 6,000 distinct ones that crowd towards Γ. There the three- and four-phonon rates are interpolated, with the three-phonon ones near Γ calculated on meshes two and four times as fine. For longer waves than were calculated, both are taken to fall as the square of the frequency. What the full solution of the Boltzmann equation adds to the relaxation times' result was taken from a mesh of 729 wavevectors, and the tunnelling between branches was added."], "known_error": "This method missed our pass mark against measurements at 300 K. For 11 impurities that give few free carriers, r²SCAN's added thermal resistivity is typically off by a factor of 1.6, either way, where the mark was 1.5. The worst three are off by 2.5 to 3, and the conductivity itself typically by 22%. Of 21 pairs of their samples that differ clearly, 15 are in the right order. A twelfth impurity gave no result. No oxide is in that check. It's much worse for dopants that give free carriers. For five in Si, 3C-SiC and GaN, the measured added resistivity is typically four times r²SCAN's, and can be far more, probably because the carriers' own scattering is left out. So these values aren't those of a crystal with that many free carriers. The change in the force constants is cut off beyond the nearest atoms, in every method alike. Against r²SCAN's own forces for a frozen sound wave, on ten dopants, that put the bonds' part of the scattering off by about 10% in the middle of the acoustic band, and by a typical factor of 1.5 (2.7 at worst) at the lowest frequencies tested, either way. Against published calculations of 12 defects, r²SCAN's added resistivity is within 40% for nine. For three shallow dopants it's about two to four times smaller than theirs, which we haven't explained."}, "results": {"r²SCAN": {"mean_conductivity_at_300_K_without_free_carriers_W_per_m_K": {"pure": 24.6, "1e17 per cm³": 24.6, "1e18 per cm³": 24.6, "1e19 per cm³": 24.1, "1e20 per cm³": 21.1, "1e21 per cm³": 12.4}, "defects_per_cm3_that_lower_it_by": {"a tenth": 6.1e+19, "half": "over 1e21"}, "with_1e20_defects_per_cm3": {"fall_at_300_K_percent": 15, "added_thermal_resistivity_at_300_K_m_K_per_kW": 6.9, "conductivity_at_300_K_with_part_of_the_scattering_W_per_m_K": {"the change of mass alone": 23.0, "the change of the bonds alone": 20.0}, "other_conductivities_W_per_m_K": {"across c, at 300 K": {"pure": 27.8, "with_defects": 23.3}, "along c, at 300 K": {"pure": 18.2, "with_defects": 16.5}, "at 200 K": {"pure": 43.5, "with_defects": 34.0}, "at 400 K": {"pure": 17.2, "with_defects": 15.4}, "at 600 K": {"pure": 10.6, "with_defects": 9.87}, "with boundaries that limit free paths to 20 nm, at 300 K": {"pure": 5.76, "with_defects": 5.12}, "with boundaries that limit free paths to 100 nm, at 300 K": {"pure": 10.4, "with_defects": 8.76}, "with boundaries that limit free paths to 1000 nm, at 300 K": {"pure": 17.0, "with_defects": 14.0}}, "below_which_half_of_the_heat_is_carried_by_relaxation_times_at_300_K": {"frequency_THz": {"pure": 1.7}, "free_path_nm": {"pure": 180}}, "mean_scattering_rates_of_phonons_at_300_K_per_ns": {"0.5 THz": {"by_the_defects": 0.041, "by_their_mass_alone": 0.0099, "by_their_bonds_alone": 0.031, "in_the_pure_crystal": 1.8}, "1 THz": {"by_the_defects": 0.59, "by_their_mass_alone": 0.15, "by_their_bonds_alone": 0.48, "in_the_pure_crystal": 8.0}, "1.5 THz": {"by_the_defects": 2.6, "by_their_mass_alone": 0.72, "by_their_bonds_alone": 2.5, "in_the_pure_crystal": 21}, "2 THz": {"by_the_defects": 5.9, "by_their_mass_alone": 1.4, "by_their_bonds_alone": 56, "in_the_pure_crystal": 37}, "3 THz": {"by_the_defects": 54, "by_their_mass_alone": 12, "by_their_bonds_alone": 67, "in_the_pure_crystal": 130}, "4 THz": {"by_the_defects": 58, "by_their_mass_alone": 26, "by_their_bonds_alone": 78, "in_the_pure_crystal": 170}}}, "lowest_resonance": {"frequency_THz": 3.6}, "the_guest's_neighbours": [{"to": "6 O", "distance_Å": 2.35, "stretching_constant_eV_per_Å2": 1.0}], "In's_neighbours_in_the_pure_crystal": [{"to": "6 O", "distance_Å": 2.19, "stretching_constant_eV_per_Å2": 4.3}], "principal_stiffnesses_against_moving_that_atom_alone_eV_per_Å2": {"Na": [2.9, 6.0, 6.0], "In in the pure crystal": [10.3, 19.5, 19.5]}}, "HSE06": {"mean_conductivity_at_300_K_without_free_carriers_W_per_m_K": {"pure": 25.5, "1e17 per cm³": 25.5, "1e18 per cm³": 25.4, "1e19 per cm³": 25.0, "1e20 per cm³": 21.8, "1e21 per cm³": 12.9}, "defects_per_cm3_that_lower_it_by": {"a tenth": 6.3e+19, "half": "over 1e21"}, "with_1e20_defects_per_cm3": {"fall_at_300_K_percent": 14, "added_thermal_resistivity_at_300_K_m_K_per_kW": 6.6, "conductivity_at_300_K_with_part_of_the_scattering_W_per_m_K": {"the change of mass alone": 23.8, "the change of the bonds alone": 20.5}, "other_conductivities_W_per_m_K": {"across c, at 300 K": {"pure": 28.7, "with_defects": 24.1}, "along c, at 300 K": {"pure": 19.1, "with_defects": 17.3}, "at 200 K": {"pure": 44.8, "with_defects": 35.1}, "at 400 K": {"pure": 17.8, "with_defects": 15.9}, "at 600 K": {"pure": 11.0, "with_defects": 10.2}, "with boundaries that limit free paths to 20 nm, at 300 K": {"pure": 5.88, "with_defects": 5.22}, "with boundaries that limit free paths to 100 nm, at 300 K": {"pure": 10.7, "with_defects": 9.0}, "with boundaries that limit free paths to 1000 nm, at 300 K": {"pure": 17.4, "with_defects": 14.4}}, "below_which_half_of_the_heat_is_carried_by_relaxation_times_at_300_K": {"frequency_THz": {"pure": 1.7}, "free_path_nm": {"pure": 180}}, "mean_scattering_rates_of_phonons_at_300_K_per_ns": {"0.5 THz": {"by_the_defects": 0.036, "by_their_mass_alone": 0.0094, "by_their_bonds_alone": 0.027, "in_the_pure_crystal": 1.7}, "1 THz": {"by_the_defects": 0.52, "by_their_mass_alone": 0.14, "by_their_bonds_alone": 0.42, "in_the_pure_crystal": 8.2}, "1.5 THz": {"by_the_defects": 2.3, "by_their_mass_alone": 0.7, "by_their_bonds_alone": 2.3, "in_the_pure_crystal": 20}, "2 THz": {"by_the_defects": 5.6, "by_their_mass_alone": 1.5, "by_their_bonds_alone": 61, "in_the_pure_crystal": 35}, "3 THz": {"by_the_defects": 49, "by_their_mass_alone": 12, "by_their_bonds_alone": 65, "in_the_pure_crystal": 120}, "4 THz": {"by_the_defects": 57, "by_their_mass_alone": 27, "by_their_bonds_alone": 76, "in_the_pure_crystal": 170}}}, "lowest_resonance": {"frequency_THz": 3.1}, "the_guest's_neighbours": [{"to": "6 O", "distance_Å": 2.35, "stretching_constant_eV_per_Å2": 1.0}], "In's_neighbours_in_the_pure_crystal": [{"to": "6 O", "distance_Å": 2.19, "stretching_constant_eV_per_Å2": 4.1}], "principal_stiffnesses_against_moving_that_atom_alone_eV_per_Å2": {"Na": [2.8, 5.7, 5.8], "In in the pure crystal": [10.3, 19.5, 19.5]}}, "PBEsol": {"mean_conductivity_at_300_K_without_free_carriers_W_per_m_K": {"pure": 23.3, "1e17 per cm³": 23.3, "1e18 per cm³": 23.3, "1e19 per cm³": 22.9, "1e20 per cm³": 20.0, "1e21 per cm³": 11.8}, "defects_per_cm3_that_lower_it_by": {"a tenth": 6.3e+19, "half": "over 1e21"}, "with_1e20_defects_per_cm3": {"fall_at_300_K_percent": 14, "added_thermal_resistivity_at_300_K_m_K_per_kW": 7.1, "conductivity_at_300_K_with_part_of_the_scattering_W_per_m_K": {"the change of mass alone": 21.8, "the change of the bonds alone": 18.9}, "other_conductivities_W_per_m_K": {"across c, at 300 K": {"pure": 26.2, "with_defects": 22.1}, "along c, at 300 K": {"pure": 17.5, "with_defects": 15.8}, "at 200 K": {"pure": 41.0, "with_defects": 32.2}, "at 400 K": {"pure": 16.3, "with_defects": 14.6}, "at 600 K": {"pure": 10.2, "with_defects": 9.48}, "with boundaries that limit free paths to 20 nm, at 300 K": {"pure": 5.48, "with_defects": 4.89}, "with boundaries that limit free paths to 100 nm, at 300 K": {"pure": 9.81, "with_defects": 8.33}, "with boundaries that limit free paths to 1000 nm, at 300 K": {"pure": 16.0, "with_defects": 13.3}}, "below_which_half_of_the_heat_is_carried_by_relaxation_times_at_300_K": {"frequency_THz": {"pure": 1.6}, "free_path_nm": {"pure": 190}}, "mean_scattering_rates_of_phonons_at_300_K_per_ns": {"0.5 THz": {"by_the_defects": 0.047, "by_their_mass_alone": 0.011, "by_their_bonds_alone": 0.036, "in_the_pure_crystal": 1.9}, "1 THz": {"by_the_defects": 0.67, "by_their_mass_alone": 0.16, "by_their_bonds_alone": 0.55, "in_the_pure_crystal": 8.4}, "1.5 THz": {"by_the_defects": 2.9, "by_their_mass_alone": 0.77, "by_their_bonds_alone": 3.1, "in_the_pure_crystal": 22}, "2 THz": {"by_the_defects": 6.2, "by_their_mass_alone": 1.6, "by_their_bonds_alone": 42, "in_the_pure_crystal": 40}, "3 THz": {"by_the_defects": 47, "by_their_mass_alone": 11, "by_their_bonds_alone": 72, "in_the_pure_crystal": 120}, "4 THz": {"by_the_defects": 53, "by_their_mass_alone": 26, "by_their_bonds_alone": 66, "in_the_pure_crystal": 190}}}, "lowest_resonance": {"frequency_THz": 3.4}, "the_guest's_neighbours": [{"to": "6 O", "distance_Å": 2.34, "stretching_constant_eV_per_Å2": 1.1}], "In's_neighbours_in_the_pure_crystal": [{"to": "6 O", "distance_Å": 2.19, "stretching_constant_eV_per_Å2": 4.1}], "principal_stiffnesses_against_moving_that_atom_alone_eV_per_Å2": {"Na": [2.7, 5.6, 5.7], "In in the pure crystal": [9.7, 18.4, 18.4]}}}, "agreement": "At 300 K, 1e20 of these defects per cm³ lower the mean conductivity by 15% in r²SCAN, 14% in HSE06 and 14% in PBEsol. So the methods agree closely on the added resistivity, whose largest value is 1.09 times the smallest. Beside that of the In that it replaces, the guest's mean stiffness is 70% lower in r²SCAN, 71% lower in HSE06 and 70% lower in PBEsol. In every method the change of the bonds alone scatters more than that of mass. The lowest resonance is at 3.6 THz in r²SCAN, 3.1 THz in HSE06 and 3.4 THz in PBEsol.", "structure": {"host": {"cell_in_Å": {"r²SCAN": {"a": 3.317, "c": 25.809}, "HSE06": {"a": 3.313, "c": 25.837}, "PBEsol": {"a": 3.317, "c": 25.791}}, "sites_in_r²SCAN": [["Zn", "3a", 0.0, 0.0, -0.0004], ["In", "3a", 0.0, 0.0, 0.2153], ["Ga", "3a", 0.0, 0.0, 0.4313], ["O", "3a", 0.0, 0.0, 0.0973], ["O", "3a", 0.0, 0.0, 0.3548], ["O", "3a", 0.0, 0.0, 0.507], ["O", "3a", 0.0, 0.0, 0.9232]], "starting_structure": "a calculated one from the Materials Project"}, "the_guest's_place_in_r²SCAN_as_fractions_of_the_cell": [0.0, 0.0, 0.215], "nearby_atoms_in_r²SCAN_in_Å_from_the_guest_with_x_along_a_and_y_in_the_plane_of_a_and_b": [["Na", 0.0, 0.0, 0.0], ["O", 1.79, -1.03, -1.12], ["O", -1.8, 1.04, 1.11], ["O", 0.0, -2.07, 1.11], ["O", -1.79, -1.03, -1.12], ["O", 1.8, 1.04, 1.11], ["O", 0.0, 2.06, -1.12], ["O", 0.0, 0.0, -3.05], ["In", 1.63, -2.84, 0.01], ["In", 1.64, 2.83, 0.01], ["In", -1.64, 2.83, 0.01], ["In", 3.27, 0.0, 0.01], ["In", -3.27, 0.0, 0.01], ["In", -1.64, -2.84, 0.01]]}, "notes": {"on all the methods": ["These values are for this defect alone, spread at random, with no clusters or precipitates. The higher concentrations may be far more than the crystal can dissolve.", "A charged defect comes with free carriers or with other defects that balance its charge, and their own scattering is left out, as is any heat that carriers conduct. For a shallow dopant, the free carriers can scatter more than the dopant does.", "The charge's pull on the ions is included only within the supercell. In 16 tests in r²SCAN, carrying it on to 11 Å by Coulomb's law typically raised the added resistivity by about 10% (from −4 to +21%), so it's probably a little low here, unless other charges screen that pull. The rates at the lowest frequencies typically rose by half, and at most nearly threefold, while some others fell. In 56 more tests it moved the lowest resonance by over 10% in about a tenth, and at most by a factor of two.", "In r²SCAN the defect has less symmetry in the small supercell than in the large one. So where HSE06 and PBEsol split neighbours or stiffnesses that are alike in r²SCAN, that's probably their small supercell's doing.", "Spin–orbit coupling is left out.", "In r²SCAN, the added resistivity at 1e20 per cm³ changes by under 0.1% without the finest mesh of wavevectors, by relaxation times, and by 16% if the second neighbours' own force constants come from the strain alone. So the change in the bonds reaches far, and some of it probably lies beyond the atoms that were moved.", "The real material's atoms are disordered, which scatters phonons strongly. This ordered model conducts much better, so a defect lowers its conductivity by a larger share.", "The pure crystal's own force constants and scattering rates were calculated once beforehand, in 1,491 core-hours, which the runs below leave out.", "VASP prints its BRMIX warning once in a charged cell's first, rough run, since that starts from neutral atoms' density. That one is harmless."]}, "run_times": ["r²SCAN relaxation in VASP, 2 runs (63 atoms): 541 to 1,976 s each on 16 vCPUs (AMD EPYC, Intel Xeon).", "r²SCAN force constants in VASP, 2 runs (63 atoms): 2,185 to 2,564 s each on 16 vCPUs (AMD EPYC, Intel Xeon).", "the change in the force constants, and the supercell's stability, 4 runs: 1 to 2 s each on 4 vCPUs (AMD EPYC, Intel Xeon).", "r²SCAN relaxation in VASP, 2 runs (175 atoms): 896 to 8,198 s each on 32 vCPUs (AMD EPYC, Intel Xeon).", "r²SCAN force constants in VASP, 3 runs (175 atoms): 2,084 to 2,685 s each on 32 vCPUs (AMD EPYC, Intel Xeon).", "the T-matrix, and the Boltzmann equation in phono3py, 3 runs: 232 to 269 s each on 16 vCPUs (AMD EPYC, Intel Xeon).", "the scattering's phase shifts, for any resonances, 3 runs: 74 to 107 s each on 16 vCPUs (AMD EPYC).", "HSE06 relaxation in VASP (63 atoms): 1,410 s on 16 vCPUs (AMD EPYC).", "HSE06 force constants in VASP, 5 runs (63 atoms): 1,480 to 2,759 s each on 16 vCPUs (AMD EPYC, Intel Xeon).", "PBEsol relaxation in VASP (63 atoms): 230 s on 16 vCPUs (Intel Xeon).", "PBEsol force constants in VASP (63 atoms): 1,220 s on 16 vCPUs (AMD EPYC)."]}